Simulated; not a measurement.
{"formula": "CaZnAl", "space_group": "Pnma", "property": "electric field gradients and quadrupole couplings", "method": {"name": "r²SCAN", "program": "dft", "known_error": "In our tests on 74 crystals, 83 quadrupole couplings of various elements lay typically 10% from the measured ones, and within 25% four times in five, though small ones can be far off."}, "notes": ["The gradients are for atoms at rest. Vzz is the tensor's principal value of largest size. A coupling is the size of eQVzz/h, for the isotope's tabulated quadrupole moment Q (Stone, IAEA, INDC(NDS)-0833, 2021)."], "caution": "Some of these results are doubtful; see the notes after them.", "values": {"sites": {"Ca": {"Vzz_1e21_V_per_m2": 1.0, "asymmetry": 0.44, "isotope": "43Ca", "quadrupole_coupling_size_MHz": 0.991, "highest_NQR_line_MHz": 0.208}, "Zn": {"Vzz_1e21_V_per_m2": 2.64, "asymmetry": 0.53, "isotope": "67Zn", "quadrupole_coupling_size_MHz": 7.8, "highest_NQR_line_MHz": 2.23}, "Al": {"Vzz_1e21_V_per_m2": 1.69, "asymmetry": 0.52, "Vzz_axis": "at 83° to its shortest bond (to Zn)", "isotope": "27Al", "quadrupole_coupling_size_MHz": 5.99, "highest_NQR_line_MHz": 1.72}}}, "structure": {"cell": {"a": 7.325, "b": 4.465, "c": 7.857}, "sites": [["Ca", "4c", 0.0037, 0.25, 0.1977], ["Zn", "4c", 0.3007, 0.25, 0.9048], ["Al", "4c", 0.1766, 0.25, 0.5773]], "relaxed_in": "r²SCAN", "starting_structure": "a calculated one from the Alexandria database"}, "ground_state": {"method": "r²SCAN", "program": "dft", "energy_above_hull_meV_per_atom": 1, "magnetic_order": "none"}, "notes_on_the_results": {"notes": ["By Löwdin's projections, Al's p orbital along the axis of Vzz holds 0.91 electrons, and the two across it 1.03 each on average. These counts move charge from anions to cations, so they compare only between sites with like neighbours, and to about 0.03 electron. In our tests an imbalance of under 0.2 electron followed the gradient poorly.", "At Ca and Zn, a coarser mesh of k-points may change the gradient by up to a quarter, or by 0.04 × 10²¹ V/m² where it is small."]}, "run_times": {"this_property": ["r²SCAN single point with electric field gradients, 2 runs (12 atoms): 7 s (350 k-points) and 17 s (672 k-points) on 16 vCPUs (AMD EPYC).", "r²SCAN single point (12 atoms, 350 k-points): 9 s on 16 vCPUs (AMD EPYC).", "Together these used 8.8 vCPU-minutes."]}}